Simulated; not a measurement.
{"step": "AlH3Cl* → AlH3* + Cl*", "face": "Ir(111)", "about": "Part of a network of reactions for the thermal atomic layer deposition of Ir on itself. The slab was cut from the crystal at rev-vdW-DF2's lattice (a = 3.859 Å), and is 11.1 Å thick, with its lowest 67% of atoms held. In rev-vdW-DF2's tests of this slab with Cl, CO and an adatom, a finer k-mesh than the energies' moved an energy of adsorption by up to 0.02 eV (1.0%), a wider cell (where the site was the same) by 0.05 eV (2.3%), and more held layers by 0.06 eV (2.9%), where the percentages are of those energies' mean size.", "method": "Plane-wave PAW DFT in our DFT code. rev-vdW-DF2 made the structures and vibrations, from starts that learned potentials proposed, and r²SCAN+rVV10, optB88-vdW and RPBE are single points on those structures. optB88-vdW is close kin to rev-vdW-DF2, so their agreement shows little, and RPBE has no dispersion, so it binds large fragments too weakly. A star marks what is adsorbed. Each fragment is alone in its cell on a clean face, where a film that grows is crowded and rough. Energies are electronic, with no zero-point energy unless they say so. The slab is Ir96, with its lowest 64 atoms held, in a cell of 1.03 nm² by 27.5 Å, with a dipole correction. Its k-mesh is 2×2 shifted for structures and 3×3 shifted for energies, which are extrapolated from a Gaussian smearing of 0.2 eV. Each energy had a search for lower electronic states. rev-vdW-DF2's also tested for a magnet, and the other methods have spin only where it found one. Wavenumbers are with the slab held still, so by the reduced mass the stretch of a bond to one of its atoms is too low, by up to about half where that atom is much the lighter. Reactants and products are each at their lowest found, and apart, from runs that aren't among those timed here. Atoms count as bonded within 1.22 times the sum of their covalent radii plus 0.1 Å, and hollows of different stacking aren't told apart.", "search": "The learned potential PET-MAD began 36 scans and 80 guesses with the bonds half made, and refined the lowest, which it also tried at 24 other places. Another learned potential climbed from 32 copies of the lowest tops. A second search began from a low pose of AlH3Cl* that DFT had relaxed, and DFT also tried pulling that apart. DFT tried 1 of the lowest paths, and a lower one may exist. Moves between sites and conformers are taken to be faster than the step. One calculator jumped between all these structures, which is the likely cause of any warning on its trajectory's energy.", "known_errors": ["Against 15 barriers of small molecules on Ru, Rh, Ir and NiAl, derived from measurements (three are those of functionals that match molecular beams, one of them RPBE), the mean absolute error was 0.41 eV (46% of the mean size) in rev-vdW-DF2, 0.50 (55%) in r²SCAN+rVV10, 0.35 (39%) in optB88-vdW and 0.16 (18%) in RPBE. On average rev-vdW-DF2 put the 7 from the gas 0.56 eV (77%) too low, the 5 splittings on the surface 0.29 eV (31%) too low and the 3 recombinations 0.28 eV (22%) too high. In rev-vdW-DF2, 29 differences between them of over 0.2 eV (0.87 on average) were 58% off, and 86% had the right sign. So rev-vdW-DF2 missed our pass mark (0.2 eV and 25%, with differences under 50% off and 85% right in sign). RPBE met it. Trends between faces are barely tested. No measured case had a halogen, a precursor or a large ligand, or was on Mo or a silicide.", "In all 26 whole reactions that were checked against tabulated enthalpies (of metal halides, carbonyls and RuO₄), all four methods put the way from the gaseous precursor to the film too far uphill, by a mean 1.6 to 1.9 eV a molecule (47% to 57% of the mean size). Their spread doesn't show this error, and how it's shared among the steps is unknown.", "A random 162 steps were searched again on PET-MAD alone, about three times as hard and from another seed. In rev-vdW-DF2 its top was over 0.1 eV lower (about 14% of a typical barrier) in 24, and that much higher in 11. Only 10 of the lower ones were converged saddles that lead to the products, and those were at most 0.5 eV lower.", "As a test of the program alone, VASP made r²SCAN+rVV10 single points on the same structures for 1099 steps of smaller fragments without spin. Its barriers differed from our DFT code's by a mean 0.004 eV (0.6% of their mean size), and by at most 0.03."], "outcome": "The top is a saddle that was converged on DFT's forces, with a negative curvature along its mode. DFT relaxations from its two sides gave the structures before and after it. Those could stop at 0.05 eV/Å, so either may be a shelf and no true minimum.", "top_above_the_reactants_eV": {"rev-vdW-DF2": 1.29, "r²SCAN+rVV10": 1.46, "optB88-vdW": 1.25, "RPBE": 1.54, "range": "0.29 eV, 21% of their mean size (0.21 eV without RPBE)"}, "reaction_energy_eV": {"rev-vdW-DF2": 1.01, "r²SCAN+rVV10": 1.1, "optB88-vdW": 1.04, "RPBE": 1.36, "range": "0.35 eV, 31% of their mean size (0.09 eV without RPBE)", "signs": "agree"}, "rates": {"about": "By transition-state theory, at kT/h over the highest in free energy of the top and the two sides, with no tunnelling, diffusion or count of equivalent paths. Where two fragments meet, a constant is per site, and is to be multiplied by both coverages. The adsorbate's atoms vibrate harmonically on a rigid slab, with imaginary modes and those under 50 cm⁻¹ raised to that, which understates the entropy of what is loosely bound.", "°C": [200, 300, 400], "forward": {"rev-vdW-DF2_zero_point_change_to_the_top_eV": -0.02, "rev-vdW-DF2_prefactor_over_the_top_at_300_°C_per_s": "2.4e+12", "log10_rate_constant_per_s": {"rev-vdW-DF2": [-1.2, 1.2, 2.9], "r²SCAN+rVV10": [-3.0, -0.3, 1.6], "optB88-vdW": [-0.7, 1.6, 3.2], "RPBE": [-3.8, -1.0, 1.0], "range": [3.1, 2.6, 2.2], "range_without_RPBE": [2.3, 1.9, 1.6]}}, "backward": {"rev-vdW-DF2_zero_point_change_to_the_top_eV": 0.0, "rev-vdW-DF2_prefactor_over_the_top_at_300_°C_per_s": "5.2e+12", "log10_rate_constant_per_s": {"rev-vdW-DF2": [9.8, 10.3, 10.7], "r²SCAN+rVV10": [8.9, 9.5, 10.0], "optB88-vdW": [10.5, 10.9, 11.2], "RPBE": [10.8, 11.2, 11.4], "range": [1.9, 1.7, 1.4], "range_without_RPBE": [1.6, 1.4, 1.2]}}}, "in_rev-vdW-DF2": {"apart": {"AlH3Cl*": "Al to 3 Ir; H to 1 Ir (×3)", "AlH3*": "Al to 3 Ir; H to 1 Ir (×2)", "Cl*": "Cl to 3 Ir"}, "along_the_path": {"before": {"eV_against_the_top_on_the_structures_mesh": -0.26, "parting_Al1–Cl2_Å": 2.27, "bonded": "Al to 3 Ir; Cl to 1 Ir; H to 1 Ir (×2)"}, "top": {"eV_against_the_top_on_the_structures_mesh": 0.0, "parting_Al1–Cl2_Å": 3.03, "bonded": "Al to 3 Ir; Cl to 1 Ir; H to 1 Ir (×2)"}, "after": {"eV_against_the_top_on_the_structures_mesh": -0.02, "parting_Al1–Cl2_Å": 3.59, "bonded": "Al to 3 Ir; Cl to 1 Ir; H to 1 Ir (×2)"}}, "at_the_top": {"bonds_to_the_slab_Å": {"Al1–Ir(s)": [2.49, 2.49, 2.63], "Cl2–Ir(s)": [2.36], "H4–Ir(s)": [1.63], "H5–Ir(s)": [1.63]}, "own_bonds_Å": {"Al1–H3": 1.57}, "bader_charge_e": 0.65, "bader_charges_e": {"Al1": 2.13, "Cl2": -0.45, "H3": -0.66, "H4": -0.18, "H5": -0.18}, "work_function_eV": {"clean": 5.75, "with_it": 5.73}, "d_band_centre_of_the_bonded_atoms_when_clean_eV": -2.13, "largest_move_of_a_slab_atom_Å": 0.13, "wavenumbers_cm-1": "89i 77 106 198 265 335 425 431 448 465 638 644 1930 1993 1998", "structure_Å": "Al1 0.00 0.00 2.01; Cl2 2.60 1.50 2.44; H3 -0.26 -0.16 3.55; H4 1.62 -1.18 1.67; H5 -0.23 1.99 1.67; Ir(s) -1.52 -0.87 0.05; Ir(s) 1.30 -0.91 0.09; Ir(s) -0.15 1.59 0.10; Ir(s) 2.63 1.53 0.08"}}, "doubts": ["Some of these results are doubtful; see the notes after them."], "notes_on_the_results": {"doubts": ["AlH3Cl* is 1.03 eV higher in rev-vdW-DF2 in the lowest pose found with no bond past the usual limit."]}, "run_times": ["a search for a fragment's poses with the learned potential PET-MAD (101 atoms): 264 s on 16 vCPUs (Intel Xeon).", "a search for a step's saddles with the learned potential PET-MAD, 2 runs (101 atoms): 1,173 to 2,047 s each on 16 vCPUs (AMD EPYC).", "rev-vdW-DF2 search for a saddle and its ends in our DFT code, with the learned potential PET-MAD choosing the steps, 4 runs (101 atoms): 584 to 657 s each on 16 vCPUs (AMD EPYC, Intel Xeon).", "rev-vdW-DF2 relaxation of a slab in our DFT code (96 atoms): 58 s on 16 vCPUs (AMD EPYC).", "rev-vdW-DF2 single point on a slab in our DFT code, with a search for lower electronic states, 3 runs (96 to 101 atoms): 30 to 711 s each on 16 vCPUs (AMD EPYC).", "r²SCAN+rVV10 single point on a slab in our DFT code, with a search for lower electronic states, 2 runs (96 to 101 atoms): 206 to 363 s each on 16 vCPUs (AMD EPYC).", "optB88-vdW single point on a slab in our DFT code, with a search for lower electronic states, 2 runs (96 to 101 atoms): 52 to 71 s each on 16 vCPUs (AMD EPYC).", "RPBE single point on a slab in our DFT code, with a search for lower electronic states, 2 runs (96 to 101 atoms): 39 to 68 s each on 16 vCPUs (AMD EPYC).", "searches for saddles and their ends with a learned potential, and not DFT (101 atoms): 23 s on one shared H100.", "rev-vdW-DF2 force constants of an adsorbate by finite differences in our DFT code (101 atoms): 618 s on 16 vCPUs (AMD EPYC)."]}